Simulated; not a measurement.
{"formula": "Mn4FeGa", "space_group": "C2/m", "property": "electric field gradients and quadrupole couplings", "method": {"name": "r²SCAN", "program": "dft", "known_error": "In our tests on 74 crystals, none a known magnet or with a U, 83 quadrupole couplings lay typically 10% from the measured ones, but small ones can be far off, and in four salts with nearly degenerate d orbitals Fe's Mössbauer splittings were mostly 1.6 to 3 times too large."}, "notes": ["The gradients are for atoms at rest. Vzz is the tensor's principal value of largest size. A coupling is the size of eQVzz/h, for the isotope's tabulated quadrupole moment Q (Stone, IAEA, INDC(NDS)-0833, 2021). A site's number counts its element's sites in the structure's order.", "The gradients are those of the magnetic state, whose order, uneven filling of the orbitals or slight distortion can give a site a gradient or an asymmetry that the structure's symmetry forbids. Where it makes a site's atoms differ, the largest is given. An NQR line leaves out the hyperfine field of that order, which would split it.", "The remaining notes are on the crystal's structure and ground state.", "r²SCAN puts the magnetic metals Cr, Fe and Co too low in energy beside many of their compounds, so one that has been made can seem unstable, most of all where that element is among its competing phases.", "r²SCAN can give a metal moments that are too large, or that the real one lacks, and can choose the wrong order.", "r²SCAN's large moments on Mn made several metals' volumes over 5% too large in our tests."], "caution": "Some of these results are doubtful; see the notes after them.", "structure": {"cell": {"a": 9.092, "b": 3.158, "c": 5.88, "beta": 108.75}, "sites": [["Mn", "4i", 0.3341, 0, 0.1586], ["Mn", "4i", 0.3351, 0, 0.6772], ["Fe", "2a", 0, 0, 0], ["Ga", "2c", 0, 0, 0.5]], "relaxed_in": "r²SCAN", "starting_structure": "a calculated one from the Alexandria database"}, "values": {"sites": {"Mn1": {"Vzz_1e21_V_per_m2": -3.22, "asymmetry": 0.48, "isotope": "55Mn", "quadrupole_coupling_size_MHz": 25.7, "highest_NQR_line_MHz": 7.41}, "Mn2": {"Vzz_1e21_V_per_m2": -2.89, "asymmetry": 0.84, "isotope": "55Mn", "quadrupole_coupling_size_MHz": 23.0, "highest_NQR_line_MHz": 6.26}, "Fe": {"Vzz_1e21_V_per_m2": -2.08, "asymmetry": 0.77}, "Ga": {"Vzz_1e21_V_per_m2": -2.76, "asymmetry": 0.26, "Vzz_axis": "along c", "isotope": "69Ga", "quadrupole_coupling_size_MHz": 11.4, "highest_NQR_line_MHz": 5.76}}}, "ground_state": {"method": "r²SCAN", "program": "dft", "energy_above_hull_meV_per_atom": 4, "magnetic_order": "antiferromagnetic"}, "notes_on_the_results": {"notes": ["By Löwdin's projections, Ga's p orbital along the axis of Vzz holds 1.07 electrons, and the two across it 0.96 each on average. These counts move charge from anions to cations, so they compare only between sites with like neighbours, and to about 0.03 electron. In our tests an imbalance of under 0.2 electron followed the gradient poorly.", "At Mn1, Mn2 and Fe, a coarser mesh of k-points may change the gradient by up to a quarter, or by 0.04 × 10²¹ V/m² where it is small.", "Where the asymmetry is near 1, Vzz's sign and axis say little.", "The remaining notes are on the crystal's structure and ground state.", "The crystal's relaxation moved far from the starting structure."]}, "run_times": {"this_property": ["r²SCAN single point with electric field gradients, 2 runs (12 atoms, spin-polarised): 27 s (540 k-points) and 39 s (1,152 k-points) on 16 vCPUs (AMD EPYC).", "r²SCAN single point (12 atoms, 540 k-points, spin-polarised): 36 s on 16 vCPUs (AMD EPYC).", "Together these used 27 vCPU-minutes."]}}